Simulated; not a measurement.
{"formula": "YRhIn", "space_group": "P-62m", "property": "plasma frequency and Fermi velocity", "method": {"name": "r²SCAN", "program": "The DFT code and BoltzTraP2 26.3.1", "known_error": "In our tests on 28 metals, its plasma frequencies missed the measured ones by 13% in the median and were mostly too high, most of all in the magnets Fe and FeSn, at 1.7 and 2.6 times the measured."}, "notes": ["BoltzTraP2 interpolated the bands from 1536 irreducible k-points. The sums over the Fermi surface are at 300 K, without spin–orbit coupling. The plasma frequency is Drude's, unscreened. All electrons are taken to have one mean free path λ, which isn't calculated. Correlations that make electrons heavier are left out.", "The remaining notes are on the crystal's structure and ground state.", "A real form can lie above another if it is made at high pressure or temperature. DFT can also misrank two forms, as r²SCAN puts rutile above anatase, and hcp Co above bcc."], "caution": "The crystal's structure or ground state is in some doubt; see the notes after the results.", "structure": {"cell": {"a": 7.499, "c": 3.902}, "sites": [["Y", "3f", 0.4073, 0, 0], ["Rh", "1a", 0, 0, 0], ["Rh", "2d", "1/3", "2/3", 0.5], ["In", "3g", 0.744, 0, 0.5]], "relaxed_in": "r²SCAN", "starting_structure": "a calculated one from the Materials Project"}, "values": {"plasma_frequency_eV": 3.31, "rms_fermi_velocity_1e5_m_per_s": 3.91, "resistivity_times_mean_free_path_1e-16_ohm_m2": 18.9, "lowest_plasma_frequency_eV": 2.83, "highest_plasma_frequency_eV": 4.11, "resistivity_times_mean_free_path_along_best_axis_1e-16_ohm_m2": 12.4, "resistivity_times_mean_free_path_along_worst_axis_1e-16_ohm_m2": 25.8}, "ground_state": {"method": "r²SCAN", "program": "dft", "energy_above_hull_meV_per_atom": 6, "magnetic_order": "none"}, "notes_on_the_results": {"notes": ["The plasma frequency is 2.83 eV in the ab plane and 4.11 along c, with a root mean square of 3.31.", "The resistivity times λ is 25.8 × 10⁻¹⁶ Ω m² in the ab plane and 12.4 along c, with a harmonic mean of 18.9.", "The remaining notes are on the crystal's structure and ground state.", "The crystal lies 6 meV per atom above another structure of this formula, one built by analogy with a form of LuRhIn, in space group Pnma."]}, "run_times": {"this_property": ["r²SCAN single point with band energies, 2 runs (9 atoms, 270 k-points): 26 s (bands at 56 k-points) and 30 s (bands at 108 k-points) on 4 vCPUs (AMD EPYC).", "r²SCAN single point with band energies, 7 runs (9 atoms, 270 k-points): from 23 s (bands at 320 k-points) to 1.8 min (bands at 1,536 k-points) on 16 vCPUs, summing to 4.8 min.", "BoltzTraP2, band interpolation and Boltzmann transport, 5 runs (9 atoms, 6 bands): from 4 s (56 irreducible k-points) to 21 s (1,536 irreducible k-points) on 4 vCPUs (Intel Xeon), summing to 43 s.", "Together these used 84 vCPU-minutes."]}}